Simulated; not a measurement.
{"formula": "CaCu3Ru4O12", "space_group": "Im-3", "property": "phonon spectrum", "method": {"name": "harmonic phonons by finite displacements in r²SCAN", "program": "The DFT code for the forces and phonopy 4.13 for the interpolation, with our own scripts for the force constants and sums", "known_error": "In our tests on crystals that r²SCAN makes magnetic metals, the highest optical frequency at Γ, without any longitudinal shift, was typically 4% from the measured one and at worst 19% (12 crystals), but it gave a stable ferromagnet (hcp Co) a large imaginary mode in two programs."}, "notes": ["The force constants are from frozen waves at 3 distinct wavevectors, on a superlattice that is at least 12 Å across.", "The electrons are smeared by 0.15 eV, which weakens any anomaly that comes from the Fermi surface.", "The sums over the modes are given whether or not the crystal survives to each temperature, and leave out anharmonicity, thermal expansion, the electrons' part and the spins' part.", "The forces are those of its calculated ferrimagnetic order at 0 K.", "The k-points can move a metal's low modes far: in our tests a denser mesh raised one by half in one metal, and made a large imaginary one real in another.", "The spectrum is that of this magnetic state, and weak moments that the real metal lacks could hide an instability.", "An instability that the Fermi surface causes between the calculated wavevectors could be missed, as could a weak one to a uniform strain.", "The Debye temperature is that of a Debye spectrum with the same mean frequency, and can lie far from the usual one, which rests on the sound waves.", "The dispersion's lines are in the reciprocal axes of the conventional cell, and run from Γ up to the wave that doubles the primitive cell. A point with * is interpolated, which is least sure for the lowest branches, and can make a real mode imaginary.", "The remaining notes are on the crystal's structure and ground state.", "r²SCAN binds monovalent Cu in oxides too weakly against divalent Cu and the metal, by about 0.1 eV for each Cu atom in our test against measurement. So it makes Cu₂O unstable against CuO and Cu, though the real one is stable.", "Without a U, r²SCAN can turn an insulating oxide or halide with moments into a metal.", "r²SCAN can give a metal moments that are too large, or that the real one lacks, and can choose the wrong order."], "caution": "Some of these results are doubtful; see the notes after them.", "structure": {"cell": {"a": 7.411}, "sites": [["Ca", "2a", 0, 0, 0], ["Cu", "6b", 0, 0.5, 0.5], ["Ru", "8c", 0.25, 0.25, 0.25], ["O", "24g", 0, 0.1724, 0.3082]], "relaxed_in": "r²SCAN", "starting_structure": "a measured one from the Crystallography Open Database"}, "values": {"has_imaginary_modes": false, "highest_frequency_cm-1": 634, "optical_frequencies_at_gamma_cm-1": [130, 130, 130, 154, 154, 154, 177, 177, 177, 179, 184, 184, 184, 186, 186, 227, 227, 227, 246, 246, 246, 273, 273, 285, 285, 285, 328, 328, 328, 363, 363, 363, 393, 443, 443, 443, 487, 492, 492, 492, 538, 538, 555, 555, 556, 556, 556, 560, 568, 568, 568, 584, 584, 584, 605, 605, 605], "frequencies_at_zone_boundary_cm-1": {"N": [107, 111, 114, 115, 145, 150, 156, 156, 158, 158, 163, 172, 178, 183, 195, 209, 211, 217, 217, 227, 231, 242, 248, 249, 255, 259, 274, 303, 307, 313, 324, 327, 335, 345, 357, 397, 448, 449, 455, 520, 527, 531, 531, 534, 544, 545, 545, 553, 554, 554, 563, 569, 570, 571, 574, 589, 591, 597, 599, 600], "H": [112, 112, 112, 150, 150, 150, 156, 156, 156, 176, 176, 176, 179, 179, 179, 191, 191, 191, 217, 217, 217, 245, 254, 254, 260, 260, 260, 282, 282, 282, 332, 332, 332, 357, 357, 405, 448, 448, 448, 507, 507, 507, 538, 538, 538, 541, 541, 553, 553, 553, 562, 562, 562, 562, 569, 569, 569, 589, 589, 634]}, "dispersion_cm-1": {"(ζ, 0, 0)": {"ζ = 0": [0, 0, 0, 130, 130, 130, 154, 154, 154, 177, 177, 177, 179, 184, 184, 184, 186, 186, 227, 227, 227, 246, 246, 246, 273, 273, 285, 285, 285, 328, 328, 328, 363, 363, 363, 393, 443, 443, 443, 487, 492, 492, 492, 537, 537, 555, 555, 556, 556, 556, 560, 568, 568, 568, 584, 584, 584, 605, 605, 605], "ζ = 1/2*": [75, 77, 139, 140, 140, 145, 149, 155, 158, 163, 165, 170, 172, 173, 185, 185, 214, 218, 222, 223, 232, 237, 238, 246, 270, 271, 275, 292, 302, 307, 312, 336, 345, 350, 356, 399, 443, 449, 449, 507, 512, 521, 527, 540, 541, 542, 544, 548, 551, 555, 557, 566, 568, 572, 582, 582, 588, 593, 602, 608], "ζ = 1": [112, 112, 112, 150, 150, 150, 156, 156, 156, 176, 176, 176, 179, 179, 179, 191, 191, 191, 217, 217, 217, 245, 254, 254, 260, 260, 260, 282, 282, 282, 332, 332, 332, 357, 357, 405, 448, 448, 448, 507, 507, 507, 538, 538, 538, 541, 541, 553, 553, 553, 562, 562, 562, 562, 569, 569, 569, 589, 589, 634]}, "(ζ, ζ, 0)": {"ζ = 0": [0, 0, 0, 130, 130, 130, 154, 154, 154, 177, 177, 177, 179, 184, 184, 184, 186, 186, 227, 227, 227, 246, 246, 246, 273, 273, 285, 285, 285, 328, 328, 328, 363, 363, 363, 393, 443, 443, 443, 487, 492, 492, 492, 537, 537, 555, 555, 556, 556, 556, 560, 568, 568, 568, 584, 584, 584, 605, 605, 605], "ζ = 1/4*": [54, 71, 114, 129, 138, 143, 153, 153, 154, 156, 166, 168, 174, 180, 181, 198, 203, 213, 217, 227, 235, 243, 247, 247, 271, 273, 279, 296, 298, 317, 322, 323, 353, 354, 356, 397, 445, 446, 449, 502, 508, 515, 521, 540, 541, 543, 548, 549, 557, 558, 563, 563, 565, 569, 579, 588, 593, 601, 601, 603], "ζ = 1/2": [107, 111, 114, 115, 145, 150, 156, 156, 158, 158, 163, 172, 178, 183, 195, 209, 211, 217, 217, 227, 231, 242, 248, 249, 255, 259, 274, 303, 307, 313, 324, 327, 335, 345, 357, 397, 448, 449, 455, 520, 527, 531, 531, 534, 544, 545, 545, 553, 554, 554, 563, 569, 570, 571, 574, 589, 591, 597, 599, 600]}, "(ζ, ζ, ζ)": {"ζ = 0": [0, 0, 0, 130, 130, 130, 154, 154, 154, 177, 177, 177, 179, 184, 184, 184, 186, 186, 227, 227, 227, 246, 246, 246, 273, 273, 285, 285, 285, 328, 328, 328, 363, 363, 363, 393, 443, 443, 443, 487, 492, 492, 492, 537, 537, 555, 555, 556, 556, 556, 560, 568, 568, 568, 584, 584, 584, 605, 605, 605], "ζ = 1/2*": [126, 126, 132, 132, 132, 150, 150, 150, 161, 161, 161, 173, 173, 173, 186, 217, 217, 217, 233, 239, 239, 239, 260, 260, 263, 263, 263, 299, 299, 299, 324, 324, 348, 348, 348, 395, 460, 460, 460, 527, 527, 527, 537, 543, 543, 543, 545, 545, 562, 562, 562, 569, 575, 575, 575, 593, 593, 597, 597, 597], "ζ = 1": [112, 112, 112, 150, 150, 150, 156, 156, 156, 176, 176, 176, 179, 179, 179, 191, 191, 191, 217, 217, 217, 245, 254, 254, 260, 260, 260, 282, 282, 282, 332, 332, 332, 357, 357, 405, 448, 448, 448, 507, 507, 507, 538, 538, 538, 541, 541, 553, 553, 553, 562, 562, 562, 562, 569, 569, 569, 589, 589, 634]}}, "density_of_states": {"bin_width_cm-1": 40, "percent_of_modes": [0, 1, 3, 12, 11, 9, 10, 6, 8, 2, 0, 5, 3, 16, 14, 2]}, "mean_frequency_cm-1": 353, "mean_frequency_by_element_cm-1": {"Ca": 162, "Cu": 235, "Ru": 241, "O": 435}, "debye_temperature_of_the_mean_frequency_K": 676, "widest_gap_cm-1": 38, "branch_groups": [{"branches": 35, "range_cm-1": [0, 363], "kinetic_energy_percent": {"O": 36, "Ru": 32, "Cu": 24}}, {"branches": 1, "range_cm-1": [393, 405], "kinetic_energy_percent": {"O": 84, "Ru": 11}}, {"branches": 3, "range_cm-1": [443, 460], "kinetic_energy_percent": {"O": 95}}, {"branches": 21, "range_cm-1": [487, 634], "kinetic_energy_percent": {"O": 93}}], "zero_point_energy_meV_per_atom": 65.6, "vibrational_free_energy_meV_per_atom": {"50 K": 65, "100 K": 64, "200 K": 57, "298 K": 41, "600 K": -42, "1000 K": -208}, "vibrational_entropy_J_per_K_mol_atoms": {"50 K": 0.7, "100 K": 3.7, "200 K": 11.5, "298 K": 18.4, "600 K": 33.5, "1000 K": 45.6}, "isochoric_heat_capacity_J_per_K_mol_atoms": {"50 K": 2.0, "100 K": 7.4, "200 K": 15.2, "298 K": 19.2, "600 K": 23.2, "1000 K": 24.3}, "isochoric_specific_heat_at_298_K_J_per_g_K": 0.466, "mean_on_site_force_constant_N_per_m": {"Ca": 67, "Cu": 257, "Ru": 411, "O": 201}, "rms_displacement_along_one_axis_at_298_K_Å": {"Ca": 0.092, "Cu": 0.062, "Ru": 0.05, "O": 0.078}, "rms_displacement_along_one_axis_at_0_K_Å": {"Ca": 0.053, "Cu": 0.037, "Ru": 0.029, "O": 0.055}}, "measured": ["Measured: Debye temperature 451 K (polycrystal, calorimetric, C = γT + βT³ fit above 2 K).", "Measured: Debye temperature 519 K (polycrystal, calorimetric, T³ term of the heat capacity)."], "ground_state": {"method": "r²SCAN", "program": "dft", "energy_above_hull_meV_per_atom": 5, "magnetic_order": "ferrimagnetic"}, "notes_on_the_results": {"notes": ["The zone's boundary is listed only where a wave doubles the cell. The softest mode there has 50% of its kinetic energy on Ru, 25% on O, 13% on Cu and 12% on Ca, and moves the atoms mostly across the wavevector.", "It's calculated as a metal, without LO–TO splitting, so if the real crystal has a gap, the top of each band of modes may be too low.", "The remaining notes are on the crystal's structure and ground state.", "The ground state leaves out spin–orbit coupling, which is strong on Ru, and can change or remove the moments, and with them the order and any gap."]}, "run_times": {"this_property": ["r²SCAN single point, 29 runs (spin-polarised): from 18 s (20 atoms, 8×8×8 k-mesh) to 6.0 min (40 atoms, 256 k-points) on 16 vCPUs, summing to 1.9 h.", "phonopy, phonon spectrum and thermal properties from given force constants (20 atoms): 3 s on 4 vCPUs (AMD EPYC).", "phonopy, phonon density of states from given force constants (20 atoms): 1 s on 4 vCPUs (AMD EPYC).", "phonopy, phonon dispersion from given force constants (20 atoms): 2 s on 4 vCPUs (AMD EPYC).", "Together these used 30 vCPU-hours."]}}